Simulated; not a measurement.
{"formula": "K6MnSe4", "space_group": "P6_3mc", "property": "refractive index and optical absorption", "method": {"name": "r²SCAN+rVV10 by independent particles, moved to HSE06's gap, without excitons, local fields, phonons or spin–orbit coupling", "program": "dft", "known_error": "We have no test on magnets, and in our tests on 54 other crystals with direct gaps over 1.2 eV, it missed the refractive index measured below the gap by 3% on average."}, "notes": ["In a magnet one shift for all transitions is crude, and those within an ion's own shell, which colour many such crystals, are missing.", "The onsets share the error of HSE06's gap. In our tests on eight chalcogenides of divalent manganese, HSE06 missed the measured gap by 0.3 eV on average, and was about 1 eV too narrow in the one oxide.", "The remaining notes are on the crystal's structure and ground state.", "Without a U, the gap in r²SCAN+rVV10 of a compound with moments on an open d shell can be several times too narrow.", "r²SCAN+rVV10 can choose the wrong magnetic order, or give one to a crystal that really has none."], "structure": {"cell": {"a": 10.207, "c": 7.835}, "sites": [["K", "6c", 0.1472, 0.8528, 0], ["K", "6c", 0.4732, 0.5268, 0.3186], ["Mn", "2b", "1/3", "2/3", 0.7016], ["Se", "2b", "1/3", "2/3", 0.0299], ["Se", "6c", 0.1948, 0.8052, 0.601]], "relaxed_in": "r²SCAN+rVV10", "starting_structure": "a measured one from the Crystallography Open Database"}, "values": {"refractive_index_at_long_wavelengths": 1.93, "electronic_permittivity": 3.73, "refractive_index_at_589_nm": 2.04, "refractive_index_at_589_nm_by_polarisation": {"across c": 2.05, "along c": 2.03}, "birefringence_at_long_wavelengths": 0.011, "birefringence_at_589_nm": 0.02, "abbe_number": null, "onset_of_direct_absorption_at_1_per_μm_eV": 2.66, "onset_above_band_gap_eV": 0.08, "onset_of_direct_absorption_at_10_per_μm_eV": 3.85, "direct_absorption_at_589_nm_per_μm": 0, "efficiency_of_an_ideal_solar_cell_0.5_μm_thick_by_direct_absorption_percent": 9.5}, "ground_state": {"method": "r²SCAN+rVV10", "program": "dft", "energy_above_hull_meV_per_atom": 0, "magnetic_order": "antiferromagnetic"}, "notes_on_the_results": {"notes": ["Every transition is moved up by 0.72 eV, which makes the least direct gap 2.59 eV, as in HSE06. That is also its band gap, to within 0.02 eV.", "The transition across r²SCAN+rVV10's least direct gap, at Γ, is weak: its Kane energy 2|p|²/m is 0.61 eV, as a mean over polarisations (0.00 across c and 1.8 along c). The first transition at that point whose mean Kane energy is 1 eV or more lies 0.07 eV higher.", "The polarisations' onsets lie close together: their spread, from where one reaches 1 per μm to where all do, is 0.06 eV.", "Up to 10 eV, the mean ε₂, smoothed, has peaks of 1.0 at 3.3 eV, 3.8 at 4.8 eV, 4.9 at 6.0 eV and 5.4 at 6.7 eV.", "The mean index rises by 0.1357 from 656 to 486 nm, for an Abbe number of 7.7, which doesn't count, since the crystal absorbs at or near those wavelengths.", "Sunlight (AM1.5G) offers 5.3 mA/cm² above the band gap of 2.58 eV, of which a film 500 nm thick on a mirror, with no reflection at its front, absorbs 4.5. With only the radiative loss of a perfect absorber with that gap, a film's efficiency would be 9.5%.", "The remaining notes are on the crystal's structure and ground state.", "The spins lie 7.1 Å or more apart and hardly couple, so they would be paramagnetic at all but the lowest temperatures."]}, "run_times": {"this_property": ["HSE06 single point with band energies (22 atoms, 12 k-points, bands at 4 k-points, spin-polarised): 2.1 min on 32 vCPUs (AMD EPYC).", "r²SCAN+rVV10 single point with independent-particle optics, 2 runs (22 atoms, 80 k-points, spin-polarised): 1.8 min (1 k-point for the optics, 53 empty bands) and 33 min (132 empty bands) on 16 vCPUs (AMD EPYC).", "Together these used 11 vCPU-hours."]}}